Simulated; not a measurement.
{"formula": "Bi8Te9", "space_group": "R-3m", "property": "phonon-limited electrical resistivity", "method": {"name": "An attempt at harmonic phonons and their coupling to the electrons by linear response in PBEsol, with spin–orbit coupling", "program": "dft", "known_error": "In our tests on 16 heavy metals it gave 0.6 to 1.3 times the measured resistivities, and typically 0.85 times."}, "notes": ["It's in PBEsol since we don't run r²SCAN's linear response with spin–orbit coupling."], "caution": "Some of these results are doubtful; see the notes after them.", "values": {"resistivity_300K_microohm_cm": null}, "structure": {"cell": {"a": 4.414, "c": 105.661}, "sites": [["Bi", "6c", 0, 0, 0.1176], ["Bi", "6c", 0, 0, 0.1745], ["Bi", "6c", 0, 0, 0.3526], ["Bi", "6c", 0, 0, 0.4126], ["Te", "3a", 0, 0, 0], ["Te", "6c", 0, 0, 0.0632], ["Te", "6c", 0, 0, 0.2348], ["Te", "6c", 0, 0, 0.298], ["Te", "6c", 0, 0, 0.4672]], "relaxed_in": "r²SCAN+rVV10", "starting_structure": "a calculated one from the Materials Project"}, "ground_state": {"method": "r²SCAN+rVV10", "program": "dft", "energy_above_hull_meV_per_atom": 1, "magnetic_order": "none"}, "notes_on_the_results": {"notes": ["No value is given. On its mesh of k-points, and without spin–orbit coupling, PBEsol gives it a gap of about 0.1 eV, so the linear response wasn't started. The crystal may be a semiconductor, or a semimetal whose small pockets that mesh misses.", "The run wasn't on the structure given, but on the one to which it relaxes again in PBEsol without dispersion forces or spin–orbit coupling.", "The remaining notes are on the crystal's structure and ground state.", "The ground state's bands, in r²SCAN+rVV10, touch or overlap only slightly, and that functional can close a real gap.", "Spin–orbit coupling takes the ground state's density of states at the Fermi level from 0.01 to 0.07 per eV per atom."]}, "run_times": {"this_property": ["PBEsol single point (17 atoms, 25 k-points): 17 s on 4 vCPUs (Intel Xeon).", "PBEsol relaxation, 2 runs (17 atoms): 10 s (49 k-points, 7 steps) and 12 s (100 k-points, 4 steps) on 16 vCPUs.", "Together these used 7.0 vCPU-minutes."]}}